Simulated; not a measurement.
{"reaction": "BH2(NiPr2) → BH + HNiPr2", "what": "Reductive elimination of H–NiPr2 from (diisopropylamino)borane, in the gas", "ligands": {"NiPr2": "diisopropylamido"}, "about": "Each species is calculated as one uncharged molecule in vacuum, in its lowest form found, whatever its form in a real solid, liquid or vapour. Molecules are chosen to fill series, and some have never been made.", "series": ["Reductive elimination of H–NiPr2 from MH2(NiPr2), in the gas", "Reductive elimination of H–X from BH2X, in the gas"], "method": {"program": "The DFT code, in Gaussian basis sets, with all electrons and scalar relativity (X2C).", "structures": "Shapes, conformers and spins were searched with the learned potential OrbMol-v2. The lowest few of each spin were then relaxed in PBE0-D3(BJ), which also gave the harmonic vibrations. That used x2c-TZVPPall on C and H, and the energies' basis on other atoms.", "energies": "Single points on those structures, each with a search for lower electronic states, in x2c-TZVPPall (quadruple zeta from K on) with added diffuse functions, and with no counterpoise correction. Open shells are unrestricted, and so is a singlet where that lowers it. Each species has the spin that is lowest in ωB97M-V, which is the main method. ωB97M(2) is a double hybrid.", "CCSD(T)": "On restricted Hartree–Fock orbitals, in x2c-TZVPPall, plus MP2's change on going to x2c-QZVPPall with added diffuse functions. Hf to Hg instead have cc-pwCVTZ-PP and cc-pwCVQZ-PP, with core potentials. The valence is correlated, with any shells just under it, and the rest is frozen. It isn't extrapolated to a complete basis.", "thermal_terms": "An ideal gas at 1 bar, of rigid rotors with PBE0-D3(BJ)'s unscaled harmonic vibrations. The entropy of modes under about 100 cm⁻¹ is damped by Grimme's formula. Only one conformer counts, so entropies and free energies of floppy molecules are rough. All the methods share these terms, and the spin–orbit shift.", "charges_and_bond_orders": "Intrinsic charges and spin populations come from the DFT code's own form of intrinsic atomic orbitals, and bond orders are Wiberg–Mayer indices in similar orbitals.", "spin_orbit_coupling": "Only degenerate radicals' first-order lowering is counted, from their PBE0 orbitals, or for a free atom from the DFT code's built-in PBE atom."}, "check_against_measurements": "This reaction counts as unchecked, as the check had too few cases like it. On 16 measured enthalpies of reductive elimination (of H2, CH4, SiH4 or a halogen, mostly from groups 13 and 14), ωB97M-V is off by a mean of 11 kJ/mol (3.7%), and passes the marks that were set beforehand.", "check_of_the_search": "Of 139 random reactions that were searched again, with 2.5 times the effort and other random starts, 0 of 263 species and 2 of 32 saddles came out over 4 kJ/mol lower. The largest fall in a barrier was 41 kJ/mol (13%). The reaction enthalpies moved by a mean of 0.1 kJ/mol (0.04%). That leaves out 1 whose repeat hadn't ended.", "doubts": ["Some of these results are doubtful; see the notes after them."], "products_less_reactants": {"enthalpy_at_298_K_kJ_per_mol": {"ωB97M-V": 500.7, "PBE0-D3(BJ)": 519.7, "r²SCAN-D4": 520.4, "ωB97M(2)": 506.5, "CCSD(T)": 483.0}, "agreement": "The 5 values agree on its sign. They span 37 kJ/mol, or 7% of ωB97M-V's.", "its_parts_kJ_per_mol": {"ωB97M-V electronic energy": 513.6, "spin–orbit shift": 0.0, "PBE0-D3(BJ) zero-point energy": -18.9, "heating to 298 K": 6.1}, "PBE0-D3(BJ)_entropy_at_298_K_J_per_mol_K": 160, "ωB97M-V_Gibbs_energy_at_1_bar_kJ_per_mol": {"298 K": 453, "500 K": 420, "700 K": 387}, "D3(BJ)_dispersion's_part_of_PBE0's_value_kJ_per_mol": 9.5}, "barrier": {"path": "One step, in the reactant's spin, in which a hydrogen moves from the centre to the ligand, which leaves. No other mechanism was searched, and one may be faster.", "search": "It's the lowest found in 32 tries with the learned potential OrbMol-v2, refined in PBE0-D3(BJ). Only the potential's own saddle, which lies close by, was followed downhill to both sides.", "check_against_measurements": "This reaction counts as unchecked, as the check had too few cases like it. A check on 9 measured activation energies (of β-hydride elimination from alkyls of B, Al and Ga, and of the decay of SiH4, Si2H6 and GeH4) missed its marks, as only 5 gave a saddle in PBE0. With ωB97M-V added for such saddles, 9 of the same cases give one, and ωB97M-V is off by a mean of 10 kJ/mol (6.3%), and most on Si2H6, whose saddle lies under its products. Its changes between like molecules are 83% off, and too few are clear for a verdict.", "notes": ["In enthalpy the saddle lies below the separate products, so parting those takes more than this barrier."], "from_the_separate_reactants_to_the_saddle_without_tunnelling": {"enthalpy_at_298_K_kJ_per_mol": {"ωB97M-V": 434.8, "PBE0-D3(BJ)": 431.1, "r²SCAN-D4": 426.7, "ωB97M(2)": 440.8, "CCSD(T)": 433.3}, "agreement": "The 5 values agree on its sign. They span 14 kJ/mol, or 3% of ωB97M-V's.", "its_parts_kJ_per_mol": {"ωB97M-V electronic energy": 447.4, "spin–orbit shift": 0.0, "PBE0-D3(BJ) zero-point energy": -12.1, "heating to 298 K": -0.4}, "PBE0-D3(BJ)_entropy_at_298_K_J_per_mol_K": 3, "ωB97M-V_Gibbs_energy_at_1_bar_kJ_per_mol": {"298 K": 434, "500 K": 433, "700 K": 433}, "D3(BJ)_dispersion's_part_of_PBE0's_value_kJ_per_mol": -1.2}, "saddle_in_PBE0-D3(BJ)": {"imaginary_wavenumber_cm⁻¹": 1369, "breaking": [{"bond": "B–H", "length_Å": 1.47, "order": 0.39}, {"bond": "B–N", "length_Å": 1.496, "order": 1.13}], "forming": [{"bond": "N–H", "length_Å": 1.177, "order": 0.51}], "moving_hydrogen's_intrinsic_charge_e": 0.25, "centre's_intrinsic_charge_e": -0.36, "atoms_Å": "B 0.000 0.000 0.000; H -0.986 -0.957 0.522; H 0.494 0.734 0.827; C -1.695 2.418 1.003; C -2.148 0.987 1.205; C -1.862 0.497 2.611; N -1.480 0.066 0.213; C -2.457 -0.475 -0.794; C -2.816 0.622 -1.777; C -1.945 -1.705 -1.509; H -1.935 2.784 0.005; H -0.617 2.497 1.150; H -2.187 3.064 1.732; H -3.224 0.919 1.020; H -2.232 -0.519 2.764; H -2.344 1.148 3.340; H -0.786 0.509 2.798; H -3.350 -0.749 -0.221; H -1.922 0.931 -2.322; H -3.248 1.496 -1.288; H -3.548 0.245 -2.492; H -1.679 -2.502 -0.813; H -1.052 -1.479 -2.089; H -2.740 -2.067 -2.166"}}, "rates": {"method": "Transition-state theory for this one path, with no tunnelling or recrossing. It's capped where the step or its reverse would outrun the collisions of hard spheres 5 Å across. It's the forward rate alone, in the high-pressure limit, so a small molecule at a reactor's pressure can be far slower, and a surface far faster. The rates aren't checked against measurements, and an error of 10 kJ/mol changes one 8-fold at 300 °C. The methods share their entropies, whose error can be tenfold too, and isn't in the spread.", "200 °C": {"log10_of_the_rate_per_s": {"ωB97M-V": -36.8, "PBE0-D3(BJ)": -38.9, "r²SCAN-D4": -39.0, "ωB97M(2)": -37.4, "CCSD(T)": -34.8}, "spread_across_methods_in_powers_of_ten": 4.1, "in_ωB97M-V": {"set_by": "the products' parting", "ΔH_kJ_per_mol": 502, "log10_of_the_prefactor_of_exp(−ΔH/RT)_per_s": 18.6}}, "300 °C": {"log10_of_the_rate_per_s": {"ωB97M-V": -27.2, "PBE0-D3(BJ)": -28.9, "r²SCAN-D4": -29.0, "ωB97M(2)": -27.7, "CCSD(T)": -26.3}, "spread_across_methods_in_powers_of_ten": 2.7, "in_ωB97M-V": {"set_by": "the products' parting", "ΔH_kJ_per_mol": 502, "log10_of_the_prefactor_of_exp(−ΔH/RT)_per_s": 18.5}}, "400 °C": {"log10_of_the_rate_per_s": {"ωB97M-V": -20.4, "PBE0-D3(BJ)": -21.9, "r²SCAN-D4": -21.9, "ωB97M(2)": -20.9, "CCSD(T)": -20.3}, "spread_across_methods_in_powers_of_ten": 1.6, "in_ωB97M-V": {"set_by": "the saddle", "ΔH_kJ_per_mol": 434, "log10_of_the_prefactor_of_exp(−ΔH/RT)_per_s": 13.2}}}, "species": [{"species": "BH2(NiPr2)", "name": "(diisopropylamino)borane", "formula": "C6H16BN", "spin": "singlet", "starts_relaxed": {"by the learned potential": 32, "by DFT, until clearly higher": 2}, "in_PBE0-D3(BJ)": {"bonds_to_the_centre": [{"ligand": "H", "count": 2, "distances_Å": {"B–H": 1.197}, "bond_order": 0.97, "relaxed_force_constant_N_per_m": 368, "ligand's_intrinsic_charge_e": 0.0}, {"ligand": "NiPr2", "count": 1, "distances_Å": {"B–N": 1.384}, "bond_order": 1.48, "relaxed_force_constant_N_per_m": 685, "ligand's_intrinsic_charge_e": 0.05}], "angles_degrees": {"H–B–H": [121], "H–B–N": [119, 120]}, "centre's_charge_e": {"intrinsic": -0.06, "Bader": 1.97}, "dipole_moment_D": 2.02, "highest_filled_level_eV": -7.23, "orbital_gap_eV": 7.02, "zero_point_energy_kJ_per_mol": 572.6, "entropy_at_298_K_J_per_mol_K": 399, "strongest_harmonic_infrared_bands_[cm⁻¹,km/mol]": [[1241, 78], [2565, 110], [2640, 142], [3050, 70], [3131, 156]], "atoms_Å": "B 0.000 0.000 0.000; H 0.813 0.517 -0.709; H -0.161 0.372 1.127; C -0.987 -0.498 -2.879; C -0.639 -1.560 -1.848; C 0.744 -2.145 -2.089; N -0.773 -1.044 -0.477; C -1.777 -1.698 0.364; C -3.187 -1.517 -0.180; C -1.452 -3.165 0.609; H -1.991 -0.107 -2.711; H -0.943 -0.915 -3.888; H -0.284 0.334 -2.823; H -1.363 -2.371 -1.953; H 0.970 -2.924 -1.360; H 0.807 -2.579 -3.089; H 1.506 -1.369 -2.005; H -1.721 -1.179 1.323; H -3.418 -0.459 -0.310; H -3.320 -2.017 -1.143; H -3.914 -1.946 0.512; H -2.173 -3.598 1.304; H -0.455 -3.272 1.038; H -1.493 -3.751 -0.311"}}, {"species": "BH", "name": "boron monohydride", "formula": "HB", "spin": "singlet", "spins_tried": ["singlet", "triplet"], "starts_relaxed": {"by the learned potential": 18, "by DFT, until clearly higher": 2}, "in_PBE0-D3(BJ)": {"bonds_to_the_centre": [{"ligand": "H", "count": 1, "distances_Å": {"B–H": 1.234}, "bond_order": 1.0, "relaxed_force_constant_N_per_m": 301, "ligand's_intrinsic_charge_e": 0.01}], "centre's_charge_e": {"intrinsic": -0.01, "Bader": 0.68}, "dipole_moment_D": 1.41, "highest_filled_level_eV": -6.81, "orbital_gap_eV": 4.51, "zero_point_energy_kJ_per_mol": 14.1, "entropy_at_298_K_J_per_mol_K": 172, "strongest_harmonic_infrared_bands_[cm⁻¹,km/mol]": [[2352, 261]], "atoms_Å": "B 0.000 0.000 0.000; H -0.679 0.553 0.870"}}, {"species": "HNiPr2", "name": "diisopropylamine", "formula": "C6H15N", "smiles": "CC(C)NC(C)C", "spin": "singlet"}], "notes_on_the_results": {"doubts": ["The DFT code warned of the saddle in ωB97M-V (changed spin), so that method's value is less sure.", "The DFT code warned of the saddle in ωB97M(2) (changed spin), so that method's value is less sure.", "The DFT code warned of the saddle in r²SCAN-D4 (changed spin, unstable start), so that method's value is less sure.", "The DFT code warned of BH in r²SCAN-D4 (unstable start), so that method's value is less sure."]}, "run_times": ["search over shapes, conformers and spins, with the learned potential OrbMol-v2, 3 runs (2 to 24 atoms): 12 to 113 s each on 4 vCPUs (AMD EPYC).", "PBE0-D3(BJ) relaxations and vibrations, in the DFT code, 2 runs (22 to 24 atoms): 46 to 116 s each on 8 vCPUs (AMD EPYC).", "single points in four functionals, with PBE0's charges and bond orders, in the DFT code, 3 runs (22 to 24 atoms): 59 to 384 s each on 8 vCPUs (AMD EPYC, Intel Xeon).", "PBE0-D3(BJ) relaxations and vibrations, in the DFT code (2 atoms): 19 s on 4 vCPUs (AMD EPYC).", "single points in four functionals, with PBE0's charges and bond orders, in the DFT code (2 atoms): 21 s on 4 vCPUs (AMD EPYC).", "CCSD(T) in a triple-zeta basis, and MP2 in a quadruple-zeta one, in the DFT code, 2 runs (24 atoms): 402 to 445 s each on 32 vCPUs (AMD EPYC).", "CCSD(T) in a triple-zeta basis, and MP2 in a quadruple-zeta one, in the DFT code (2 atoms): 8 s on 4 vCPUs (AMD EPYC).", "CCSD(T) in a triple-zeta basis, and MP2 in a quadruple-zeta one, in the DFT code (22 atoms): 198 s on 16 vCPUs (AMD EPYC).", "search for the saddle point, with the learned potential OrbMol-v2 (24 atoms): 581 s on 4 vCPUs (AMD EPYC).", "PBE0-D3(BJ) saddle search and vibrations, in the DFT code (24 atoms): 247 s on 8 vCPUs (AMD EPYC)."]}